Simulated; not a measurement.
{"formula": "Li4OsTcO6", "space_group": "C2", "property": "refractive index and optical absorption", "method": {"name": "r²SCAN by independent particles, moved to HSE06's gap, without excitons, local fields, phonons or spin–orbit coupling", "program": "dft", "known_error": "We have no test on magnets, and in our tests on 54 other crystals with direct gaps over 1.2 eV, it missed the refractive index measured below the gap by 3% on average."}, "notes": ["Spin–orbit coupling, which is left out, may change the gap and this spectrum.", "The onsets share the error of HSE06's gap. In our one test on a magnet of a 4d or 5d metal HSE06's gap was about 2 eV wider than the measured one, and in 44 magnetic insulators of 3d metals it missed by 0.7 eV on average.", "The remaining notes are on the crystal's structure and ground state.", "The magnetic orders were compared without spin–orbit coupling, which is strong on Os, and can change which is lowest.", "r²SCAN can choose the wrong magnetic order, or give one to a crystal that really has none."], "caution": "Some of these results are doubtful; see the notes after them.", "values": {"refractive_index_at_long_wavelengths": 2.45, "electronic_permittivity": 6.02, "refractive_index_at_589_nm": 2.57, "refractive_index_at_589_nm_by_polarisation": {"at 9° from c": 2.06, "at 13° from a": 2.41, "at 8° from b": 3.13}, "birefringence_at_long_wavelengths": 0.695, "birefringence_at_589_nm": 1.069, "abbe_number": null, "onset_of_direct_absorption_at_1_per_μm_eV": 1.94, "onset_above_band_gap_eV": 0.04, "onset_of_direct_absorption_at_10_per_μm_eV": 2.46, "direct_absorption_at_589_nm_per_μm": 0.76, "efficiency_of_an_ideal_solar_cell_0.5_μm_thick_by_direct_absorption_percent": 17.6}, "structure": {"cell": {"a": 5.188, "b": 8.374, "c": 5.227, "beta": 109.96}, "sites": [["Li", "2a", 0, 0.0024, 0], ["Li", "2a", 0, 0.3342, 0], ["Li", "2a", 0, 0.6633, 0], ["Li", "2b", 0, 0.5, 0.5], ["Os", "2b", 0, 0.1494, 0.5], ["Tc", "2b", 0, 0.8493, 0.5], ["O", "4c", 0.2455, 0.4997, 0.2349], ["O", "4c", 0.2479, 0.3249, 0.7224], ["O", "4c", 0.2467, 0.6716, 0.7242]], "relaxed_in": "r²SCAN", "starting_structure": "a calculated one from the Open Quantum Materials Database"}, "ground_state": {"method": "r²SCAN", "program": "dft", "energy_above_hull_meV_per_atom": 38, "magnetic_order": "antiferromagnetic"}, "notes_on_the_results": {"notes": ["Every transition is moved up by 1.29 eV, which makes the least direct gap 1.94 eV, as in HSE06. The band gap in HSE06 is 1.90 eV, and without phonons nothing is absorbed between the two.", "The transition across r²SCAN's least direct gap is forbidden or nearly so: its Kane energy 2|p|²/m is under 0.01 eV. No transition at that point up to 3.0 eV higher has a mean Kane energy of 1 eV.", "The polarisations' onsets lie close together: their spread, from where one reaches 1 per μm to where all do, is 0.03 eV.", "Up to 9 eV, the mean ε₂, smoothed by 0.1 eV, has peaks of 6.5 at 2.9 eV, 7.1 at 4.9 eV and 8.7 at 8.5 eV.", "Light of 589 nm lies above the direct gap, so the index there is the real part of a complex one, which we haven't tested and which can change fast with the wavelength. The mean index doesn't rise from 656 nm to 486, where it is 2.74 and 2.67, so it has no Abbe number.", "Sunlight (AM1.5G) offers 17.0 mA/cm² above the band gap of 1.90 eV, of which a film 500 nm thick on a mirror, with no reflection at its front, absorbs 12.0. With only the radiative loss of a perfect absorber with that gap, a film's efficiency would be 17.6%. That is as uncertain as the absorption near the edge.", "The shift exceeds the gap that it corrects, so the strength of the absorption near the edge is uncertain. Where that absorption is strong, the index is uncertain too, even at long wavelengths. In a magnet one shift for all transitions is crude, and those within an ion's own shell, which colour many such crystals, are missing. Its magnetic order, with its orbitals, has less symmetry than the given structure, and so adds to any difference between polarisations. Domains, or warmth, would average that part out. If p, d or f levels of Os form a band edge, spin–orbit coupling mixes them, which can brighten a weak or forbidden transition, though not one that parity forbids.", "The remaining notes are on the crystal's structure and ground state.", "In its magnetic order, a distortion strains the crystal by up to 0.3% and shifts atoms by up to 0.04 Å, which is averaged out in the structure that is given.", "Without a U, the gap in r²SCAN of a compound with moments on an open d shell can be several times too narrow."]}, "run_times": {"this_property": ["HSE06 single point with band energies (24 atoms, 32 k-points, bands at 4 k-points, spin-polarised): 70 s on 16 vCPUs (Intel Xeon).", "r²SCAN single point with independent-particle optics (24 atoms, 216 k-points, 108-point k-mesh for the optics, 154 bands, k·p interpolation between the k-points, spin-polarised): 2.6 min on 16 vCPUs (Intel Xeon).", "r²SCAN single point with independent-particle optics (24 atoms, 216 k-points, 1 k-point for the optics, 49 empty bands, spin-polarised): 1.8 min on 16 vCPUs (Intel Xeon).", "Together these used 90 vCPU-minutes."]}}